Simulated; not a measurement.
{"formula": "Sc5Co4Ru", "space_group": "P4/mmm", "property": "magnetic moments under pressure", "method": {"name": "r²SCAN, from cells of slightly less and more volume with the shape and atoms relaxed, at 0 K", "program": "dft", "known_error": "In our tests of r²SCAN on three strongly magnetic metals, the net moment's fall with pressure was within 12% of the measured one in two of them, but three times too small in YFe₂, and in 29 crystals whose d ln m/d ln V was 1 or more, another meta-GGA found no magnetic order in half, and typically differed by a factor of two in the rest."}, "notes": ["The remaining notes are on the crystal's structure and ground state.", "r²SCAN puts the magnetic metals Cr, Fe and Co too low in energy beside many of their compounds, so one that has been made can seem unstable, most of all where that element is among its competing phases.", "r²SCAN can give a metal moments that are too large, or that the real one lacks, and can choose the wrong order."], "structure": {"cell": {"a": 3.176, "c": 15.552}, "sites": [["Sc", "1a", 0, 0, 0], ["Sc", "2g", 0, 0, 0.199], ["Sc", "2g", 0, 0, 0.3988], ["Co", "2h", 0.5, 0.5, 0.0985], ["Co", "2h", 0.5, 0.5, 0.2955], ["Ru", "1d", 0.5, 0.5, 0.5]], "relaxed_in": "r²SCAN", "starting_structure": "a calculated one from the Alexandria database"}, "values": {"log_moment_slope_with_log_volume": 1.97, "hydrostatic_bulk_modulus_GPa": 106}, "ground_state": {"method": "r²SCAN", "program": "dft", "energy_above_hull_meV_per_atom": 3, "magnetic_order": "antiferromagnetic"}, "notes_on_the_results": {"notes": ["With 2% less and more volume (steps of 0.02 in ln V), and the shape and atoms relaxed, in the same magnetic order, the pressure changes by +2.21 and −2.03 GPa, which is a bulk modulus of 106 GPa. Each 1% of volume changes a by 0.33% and c by 0.33%.", "The integral of the spin density's size, which is 0.73 μB per atom, changes by −4.02% when squeezed and by +3.86% when stretched, so d ln m/d ln V is 1.97."]}, "run_times": {"this_property": ["r²SCAN relaxation in a fixed cell, 5 runs (10 atoms, 576 k-points, spin-polarised): from 23 s (1 step) to 51 s (3 steps) on 16 vCPUs (AMD EPYC), summing to 3.3 min."]}}